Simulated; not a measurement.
{"material": "Pt₃Ga on CdS(0001)", "family": "metallic compounds on III–V and II–VI semiconductors", "design": {"semiconductor": "CdS", "face": "(0001)", "contact": "Pt3Ga"}, "name": "Pt₃Ga on CdS(0001)", "semiconductor": "CdS", "semiconductor_face": "(0001)", "contact": "Pt3Ga", "contact_structure": "relaxed from COD 1523390", "contact_space_group": "P4/mbm", "spin": "none, so any magnetic order is left out", "terminating_element": null, "segregated_element": null, "method": "Periodic cells of alternating semiconductor and contact, each with two interfaces and its own orientation of the contact, which takes the strain. The learned potential PET-MAD chose each cell's endings and arrangement. Our DFT code then relaxed all but the semiconductor's middle in r²SCAN (PAW, 480 eV). A barrier joins r²SCAN's Fermi level to the bulk's HSE06 band edges through the electrostatic potential in that middle, with spin–orbit coupling in the valence edge. It is the named face's, and the interface energy is the mean of that face's and the opposite one's. The interface energy is against the bulk semiconductor and the strained contact, whose strain energy is the learned potential's, at the chemical potentials given, which are in the middle of any range that is left free, and against the pure element for any added atoms. That with no reservoir has each cell at the potentials that favour it least, of those that the two crystals allow. A relaxation has settled once its forces are under 0.12 eV/Å and the next step promises under 0.03 eV, or once they are under 0.35 eV/Å and two steps have gained under 0.03 eV.", "check_against_measurements": {"summary": "This method failed its comparison with measurements on such contacts. Against 47 published barriers of cleanly laid contacts on III–V crystals, nearly all pure metals and two on an antimony-covered face, it was 0.30 eV off (root mean square), and 0.19 eV too low on average. The difference between two contacts on one crystal was 0.22 eV off, which is worse than the 0.17 eV of predicting none, though the difference between two semiconductors under one metal did beat that. These compounds, the ordered alloys and interface energies are unchecked. So these values are this method's, and aren't known to be a real contact's.", "properties": {}}, "notes": ["with one cell, the barrier is that of the arrangement found, and another search could give a different one", "on this polar face the barrier is rough, as the potential's slope in the semiconductor's middle is followed in a straight line to the face", "every interface is clean and at 0 K; the search lets the outer 3 to 4 Å of each crystal mix, which for a reactive metal can take up most or all of the contact, as that may be only 11 Å thick", "the search is short and can miss the lowest arrangement, and the barriers have no image lowering or band bending", "the k-mesh is shifted to leave out the zone's centre, so states at a band's very edge aren't sampled; a negative barrier means that the Fermi level lies in the band, and its size is rough", "VASP supplied the band edges' small steps from the k-mesh to the true extrema, and the spin–orbit shift", "the search could add or remove outer atoms, so the element that meets the contact needn't be the one that usually ends this face", "the comparison with measurements above has no II–VI crystal; in a separate one, electron barriers on ZnS, ZnTe and CdTe were nearly 0.4 eV too low"], "electron_barrier_eV": 0.82, "hole_barrier_eV": 1.34, "hse06_band_gap_eV": 2.16, "interface_energy_J_per_m2": 1.11, "interface_energy_with_no_reservoir_J_per_m2": 1.16, "values_are": "means over the cells", "cells_without_a_result": 0, "barrier_standard_error_eV": 0.14, "barrier_standard_error_is": "from the 0.14 eV by which such a contact's cells usually scatter", "chemical_potentials_against_the_elements_eV": {"Cd": -0.81, "S": -0.81, "Pt": -0.32, "Ga": -0.96}, "cells": [{"contact_face": "(101)", "contact_strains_percent": [0.3, -0.8], "area_angstrom2": 105.4, "formula": "Cd56Ga29Pt85S56", "electron_barrier_eV": 0.82, "hole_barrier_eV": 1.34, "interface_energy_J_per_m2": 1.11, "rough_electron_barrier_at_the_opposite_face_eV": 0.42, "k_mesh": [4, 4, 1], "largest_force_eV_per_angstrom": 0.071, "relaxation_settled": true, "thickest_mixed_layer_angstrom": 0.0, "contact_atoms": 114, "contact_atoms_over_3.6_angstrom_from_the_semiconductors": 81, "structure_from_the_learned_potential": {"lattice_angstrom": [[-2.085, 10.835, 0.0], [-8.341, -7.223, 0.0], [-3.014, 1.666, 43.208]], "species": ["Pt", "Pt", "Ga", "Ga", "Pt", "Pt", "Pt", "Pt", "Pt", "Pt", "Ga", "Ga", "Pt", "Pt", "Pt", "Pt", "Pt", "Pt", "Pt", "Ga", "Ga", "Ga", "Pt", "Pt", "Pt", "Pt", "Pt", "Pt", "Pt", "Pt", "Ga", "Pt", "S", "S", "S", "S", "S", "S", "S", "Cd", "Cd", "Cd", "Cd", "Cd", "Cd", "Cd", "S", "S", "S", "S", "S", "S", "S", "Cd", "Cd", "Cd", "Cd", "Cd", "Cd", "Cd", "S", "S", "S", "S", "S", "S", "S", "Cd", "Cd", "Cd", "Cd", "Cd", "Cd", "Cd", "S", "S", "S", "S", "S", "S", "S", "Cd", "Cd", "Cd", "Cd", "Cd", "Cd", "Cd", "S", "S", "S", "S", "S", "S", "S", "Cd", "Cd", "Cd", "Cd", "Cd", "Cd", "Cd", "S", "S", "S", "S", "S", "S", "S", "Cd", "Cd", "Cd", "Cd", "Cd", "Cd", "Cd", "S", "S", "S", "S", "S", "S", "S", "Cd", "Cd", "Cd", "Cd", "Cd", "Cd", "Cd", "S", "S", "S", "S", "S", "S", "S", "Cd", "Cd", "Cd", "Cd", "Cd", "Cd", "Cd", "Pt", "Ga", "Pt", "Pt", "Pt", "Pt", "Pt", "Pt", "Ga", "Pt", "Ga", "Pt", "Ga", "Pt", "Pt", "Ga", "Pt", "Pt", "Pt", "Pt", "Ga", "Pt", "Ga", "Pt", "Pt", "Pt", "Ga", "Pt", "Pt", "Ga", "Pt", "Pt", "Pt", "Pt", "Pt", "Pt", "Ga", "Ga", "Pt", "Pt", "Pt", "Pt", "Pt", "Pt", "Pt", "Pt", "Ga", "Ga", "Pt", "Pt", "Pt", "Pt", "Ga", "Ga", "Pt", "Pt", "Pt", "Pt", "Pt", "Pt", "Pt", "Pt", "Ga", "Ga", "Pt", "Pt", "Pt", "Pt", "Ga", "Ga", "Pt", "Pt", "Pt", "Pt", "Pt", "Pt", "Pt", "Pt", "Ga", "Ga", "Pt", "Pt"], "cartesian_positions_angstrom": [[-8.977, 3.596, -17.228], [-7.828, -1.792, -17.146], [-1.899, 3.214, -17.012], [-2.869, 8.624, -16.952], [-6.491, 2.407, -17.012], [-5.378, -3.163, -16.924], [-3.395, -1.266, -16.875], [-4.295, 4.155, -16.915], [-2.19, 5.997, -16.932], [-3.883, 1.454, -16.932], [-5.84, -0.316, -16.748], [-6.891, 5.11, -16.84], [-1.253, 0.586, -16.87], [-4.823, 6.896, -16.758], [-7.793, -4.572, -16.765], [-8.731, 0.821, -16.444], [-1.991, 9.88, -14.964], [-1.027, 4.346, -14.965], [-8.528, 4.832, -14.804], [-6.838, -3.313, -14.815], [-2.808, 0.255, -14.803], [-3.878, 5.533, -14.763], [-5.61, 1.213, -14.7], [-5.958, 3.98, -14.697], [-4.742, -1.368, -14.496], [-6.472, 6.686, -14.476], [-4.268, 8.449, -14.498], [-3.435, 2.902, -14.512], [-7.45, -0.828, -14.532], [-0.787, 1.65, -14.424], [-7.903, 2.247, -14.456], [-1.869, 6.898, -14.348], [-2.062, -1.401, -12.311], [-8.439, -4.881, -12.254], [-6.329, -1.25, -12.404], [-3.993, 2.478, -12.247], [-6.322, 6.154, -12.186], [-8.262, 2.392, -12.113], [-2.097, 6.232, -12.103], [-4.136, -0.019, -11.636], [-6.141, 3.684, -11.577], [-2.118, 10.745, -11.539], [-1.984, 3.793, -11.436], [-6.388, -3.642, -11.373], [-4.25, 7.196, -11.161], [-8.286, 0.028, -11.281], [-4.169, 0.015, -9.031], [-6.243, 3.616, -8.974], [-2.094, 10.826, -8.947], [-2.093, 3.635, -8.88], [-6.297, -3.609, -8.857], [-4.196, 7.229, -8.681], [-8.294, 0.002, -8.773], [-4.189, 2.407, -8.068], [-8.332, 2.461, -8.06], [-2.103, -1.132, -8.046], [-8.389, -4.847, -8.047], [-6.176, -1.195, -8.034], [-6.312, 5.965, -8.035], [-2.057, 6.014, -8.025], [-8.341, -4.816, -5.5], [-2.085, 6.019, -5.5], [-6.256, -1.204, -5.5], [-8.341, 2.408, -5.5], [-2.085, -1.204, -5.5], [-4.17, 2.408, -5.5], [-6.256, 6.019, -5.5], [-6.256, -3.612, -4.666], [-8.341, 0.0, -4.666], [-4.17, 0.0, -4.666], [-6.256, 3.612, -4.666], [0.0, 0.0, -4.666], [-2.085, 3.612, -4.666], [-4.17, 7.223, -4.666], [-6.256, -3.612, -2.112], [-8.341, 0.0, -2.112], [-4.17, 0.0, -2.112], [-6.256, 3.612, -2.112], [0.0, 0.0, -2.112], [-2.085, 3.612, -2.112], [-4.17, 7.223, -2.112], [-8.341, -4.816, -1.277], [-2.085, 6.019, -1.277], [-6.256, -1.204, -1.277], [-8.341, 2.408, -1.277], [-2.085, -1.204, -1.277], [-4.17, 2.408, -1.277], [-6.256, 6.019, -1.277], [-8.341, -4.816, 1.277], [-2.085, 6.019, 1.277], [-6.256, -1.204, 1.277], [-8.341, 2.408, 1.277], [-2.085, -1.204, 1.277], [-4.17, 2.408, 1.277], [-6.256, 6.019, 1.277], [-6.256, -3.612, 2.112], [-8.341, 0.0, 2.112], [-4.17, 0.0, 2.112], [-6.256, 3.612, 2.112], [0.0, 0.0, 2.112], [-2.085, 3.612, 2.112], [-4.17, 7.223, 2.112], [-6.256, -3.612, 4.666], [-8.341, 0.0, 4.666], [-4.17, 0.0, 4.666], [-6.256, 3.612, 4.666], [0.0, 0.0, 4.666], [-2.085, 3.612, 4.666], [-4.17, 7.223, 4.666], [-8.341, -4.816, 5.5], [-2.085, 6.019, 5.5], [-6.256, -1.204, 5.5], [-8.341, 2.408, 5.5], [-2.085, -1.204, 5.5], [-4.17, 2.408, 5.5], [-6.256, 6.019, 5.5], [-2.148, 6.031, 8.025], [-6.279, 5.963, 8.039], [-2.076, -1.156, 8.045], [-4.137, 2.358, 8.05], [-6.228, -1.225, 8.054], [-8.323, 2.435, 8.057], [-8.293, -4.814, 8.069], [-8.349, -0.001, 8.732], [-4.247, 7.26, 8.771], [-2.059, 3.608, 8.809], [-6.187, 3.583, 8.898], [-6.215, -3.614, 8.935], [-10.414, 3.609, 8.956], [-4.166, -0.022, 8.996], [-8.527, -0.31, 11.254], [-4.415, 7.443, 11.324], [-2.12, 3.756, 11.358], [-6.26, 3.195, 11.426], [-0.045, 0.083, 11.493], [-6.03, -3.648, 11.51], [-4.273, -0.129, 11.529], [-2.446, 6.19, 12.3], [-3.468, 2.018, 12.568], [-9.115, 1.72, 12.535], [-8.178, 4.573, 12.559], [-6.492, -1.148, 12.558], [-8.369, -4.17, 12.604], [-2.179, -1.194, 12.699], [-6.065, 6.681, 12.849], [-5.146, 4.376, 13.012], [-4.126, 6.062, 14.63], [-3.078, 0.589, 14.85], [-8.144, 0.089, 14.812], [-2.434, 8.27, 14.823], [-7.617, -2.604, 14.892], [-7.225, -5.334, 14.937], [-6.238, 1.751, 14.968], [-8.568, 2.835, 14.964], [-5.199, -3.458, 14.98], [-6.645, 4.823, 15.004], [-0.673, 0.033, 15.048], [-1.495, 2.818, 15.006], [-4.259, 3.222, 15.035], [-1.732, 5.419, 15.059], [-5.51, -0.803, 15.093], [-3.035, -2.135, 15.249], [-4.792, 1.089, 17.013], [-5.786, 6.522, 17.017], [-7.146, -1.098, 17.101], [-3.387, 5.126, 17.122], [-8.212, 4.308, 17.161], [-9.644, -0.234, 17.17], [-10.143, 2.483, 17.265], [-6.455, -3.858, 17.272], [-3.753, 7.953, 17.28], [-8.628, -5.645, 17.294], [-9.05, -2.925, 17.281], [-2.785, 2.556, 17.29], [-7.532, 1.558, 17.296], [-2.381, -0.297, 17.326], [-5.757, 3.695, 17.462], [-4.699, -1.755, 17.577], [-7.237, 5.487, 19.233], [-6.207, 0.066, 19.233], [-9.178, 1.232, 19.433], [-8.141, -4.176, 19.453], [-5.472, 7.612, 19.527], [-4.446, 2.204, 19.497], [-2.837, 6.702, 19.446], [-1.81, 1.277, 19.529], [-3.314, 9.4, 19.568], [-2.316, 3.998, 19.493], [-9.56, 4.013, 19.559], [-8.532, -1.401, 19.54], [-3.764, -0.52, 19.62], [-4.801, 4.89, 19.539], [-6.099, -2.713, 19.802], [-7.136, 2.712, 19.789], [-6.806, -4.95, 21.517], [-7.86, 0.454, 21.496], [-0.807, 0.07, 21.7], [-1.83, 5.514, 21.676], [-5.421, -0.83, 21.756], [-6.469, 4.571, 21.744], [-4.344, 6.383, 21.726], [-3.308, 0.973, 21.81], [-2.766, -1.736, 21.826], [-3.81, 3.69, 21.773], [-2.214, 8.187, 21.822], [-1.176, 2.794, 21.772], [-4.766, -3.488, 21.849], [-5.81, 1.915, 21.848], [-7.731, -2.332, 22.063], [-8.784, 3.08, 22.067], [-8.249, -5.93, 23.737], [-9.224, -0.513, 23.784], [-3.855, 7.882, 23.972], [-2.848, 2.458, 23.935], [-6.452, -3.82, 24.085], [-7.452, 1.59, 24.001], [-5.869, 6.13, 23.995], [-4.819, 0.687, 24.098], [-4.349, -2.017, 24.063], [-5.331, 3.41, 24.027], [-2.182, -0.27, 24.133], [-3.223, 5.278, 24.008], [-6.784, -1.099, 24.111], [-7.861, 4.335, 24.086], [-0.812, 3.922, 24.274], [-1.8, 9.329, 24.364]]}, "structure_relaxed_in_r2scan": {"lattice_angstrom": [[-2.085, 10.835, 0.0], [-8.341, -7.223, 0.0], [-3.01, 1.678, 43.236]], "species": ["Pt", "Pt", "Ga", "Ga", "Pt", "Pt", "Pt", "Pt", "Pt", "Pt", "Ga", "Ga", "Pt", "Pt", "Pt", "Pt", "Pt", "Pt", "Pt", "Ga", "Ga", "Ga", "Pt", "Pt", "Pt", "Pt", "Pt", "Pt", "Pt", "Pt", "Ga", "Pt", "S", "S", "S", "S", "S", "S", "S", "Cd", "Cd", "Cd", "Cd", "Cd", "Cd", "Cd", "S", "S", "S", "S", "S", "S", "S", "Cd", "Cd", "Cd", "Cd", "Cd", "Cd", "Cd", "S", "S", "S", "S", "S", "S", "S", "Cd", "Cd", "Cd", "Cd", "Cd", "Cd", "Cd", "S", "S", "S", "S", "S", "S", "S", "Cd", "Cd", "Cd", "Cd", "Cd", "Cd", "Cd", "S", "S", "S", "S", "S", "S", "S", "Cd", "Cd", "Cd", "Cd", "Cd", "Cd", "Cd", "S", "S", "S", "S", "S", "S", "S", "Cd", "Cd", "Cd", "Cd", "Cd", "Cd", "Cd", "S", "S", "S", "S", "S", "S", "S", "Cd", "Cd", "Cd", "Cd", "Cd", "Cd", "Cd", "S", "S", "S", "S", "S", "S", "S", "Cd", "Cd", "Cd", "Cd", "Cd", "Cd", "Cd", "Pt", "Ga", "Pt", "Pt", "Pt", "Pt", "Pt", "Pt", "Ga", "Pt", "Ga", "Pt", "Ga", "Pt", "Pt", "Ga", "Pt", "Pt", "Pt", "Pt", "Ga", "Pt", "Ga", "Pt", "Pt", "Pt", "Ga", "Pt", "Pt", "Ga", "Pt", "Pt", "Pt", "Pt", "Pt", "Pt", "Ga", "Ga", "Pt", "Pt", "Pt", "Pt", "Pt", "Pt", "Pt", "Pt", "Ga", "Ga", "Pt", "Pt", "Pt", "Pt", "Ga", "Ga", "Pt", "Pt", "Pt", "Pt", "Pt", "Pt", "Pt", "Pt", "Ga", "Ga", "Pt", "Pt", "Pt", "Pt", "Ga", "Ga", "Pt", "Pt", "Pt", "Pt", "Pt", "Pt", "Pt", "Pt", "Ga", "Ga", "Pt", "Pt"], "cartesian_positions_angstrom": [[-8.954, 3.591, -17.216], [-7.849, -1.782, -17.159], [-1.943, 3.21, -17.024], [-2.868, 8.624, -16.968], [-6.503, 2.368, -17.035], [-5.394, -3.143, -16.95], [-3.43, -1.227, -16.878], [-4.38, 4.185, -16.923], [-2.214, 6.004, -16.955], [-3.868, 1.489, -16.985], [-5.862, -0.318, -16.773], [-6.895, 5.14, -16.866], [-1.253, 0.605, -16.911], [-4.81, 6.945, -16.802], [-7.82, -4.55, -16.795], [-8.737, 0.834, -16.434], [-1.986, 9.893, -14.985], [-1.041, 4.347, -15.003], [-8.552, 4.865, -14.827], [-6.826, -3.317, -14.826], [-2.83, 0.282, -14.814], [-3.917, 5.546, -14.771], [-5.618, 1.189, -14.738], [-6.013, 3.939, -14.74], [-4.769, -1.394, -14.518], [-6.423, 6.663, -14.503], [-4.274, 8.483, -14.516], [-3.467, 2.905, -14.542], [-7.472, -0.83, -14.521], [-0.773, 1.655, -14.438], [-7.918, 2.236, -14.41], [-1.886, 6.878, -14.352], [-2.038, -1.42, -12.303], [-8.446, -4.912, -12.241], [-6.284, -1.247, -12.399], [-3.98, 2.475, -12.238], [-6.31, 6.124, -12.2], [-8.229, 2.377, -12.045], [-2.071, 6.243, -12.096], [-4.096, -0.021, -11.632], [-6.112, 3.675, -11.553], [-2.098, 10.724, -11.51], [-1.978, 3.796, -11.443], [-6.382, -3.651, -11.411], [-4.242, 7.177, -11.174], [-8.244, 0.004, -11.272], [-4.158, 0.01, -9.021], [-6.231, 3.616, -8.948], [-2.087, 10.823, -8.919], [-2.083, 3.633, -8.88], [-6.286, -3.61, -8.878], [-4.193, 7.224, -8.69], [-8.29, -0.007, -8.763], [-4.173, 2.402, -8.071], [-8.322, 2.45, -8.062], [-2.1, -1.143, -8.046], [-8.371, -4.838, -8.051], [-6.169, -1.204, -8.037], [-6.309, 5.973, -8.036], [-2.058, 6.01, -8.024], [-8.341, -4.816, -5.5], [-2.085, 6.019, -5.5], [-6.256, -1.204, -5.5], [-8.341, 2.408, -5.5], [-2.085, -1.204, -5.5], [-4.17, 2.408, -5.5], [-6.256, 6.019, -5.5], [-6.256, -3.612, -4.666], [-8.341, 0.0, -4.666], [-4.17, 0.0, -4.666], [-6.256, 3.612, -4.666], [0.0, 0.0, -4.666], [-2.085, 3.612, -4.666], [-4.17, 7.223, -4.666], [-6.256, -3.612, -2.112], [-8.341, 0.0, -2.112], [-4.17, 0.0, -2.112], [-6.256, 3.612, -2.112], [0.0, 0.0, -2.112], [-2.085, 3.612, -2.112], [-4.17, 7.223, -2.112], [-8.341, -4.816, -1.277], [-2.085, 6.019, -1.277], [-6.256, -1.204, -1.277], [-8.341, 2.408, -1.277], [-2.085, -1.204, -1.277], [-4.17, 2.408, -1.277], [-6.256, 6.019, -1.277], [-8.341, -4.816, 1.277], [-2.085, 6.019, 1.277], [-6.256, -1.204, 1.277], [-8.341, 2.408, 1.277], [-2.085, -1.204, 1.277], [-4.17, 2.408, 1.277], [-6.256, 6.019, 1.277], [-6.256, -3.612, 2.112], [-8.341, 0.0, 2.112], [-4.17, 0.0, 2.112], [-6.256, 3.612, 2.112], [0.0, 0.0, 2.112], [-2.085, 3.612, 2.112], [-4.17, 7.223, 2.112], [-6.256, -3.612, 4.666], [-8.341, 0.0, 4.666], [-4.17, 0.0, 4.666], [-6.256, 3.612, 4.666], [0.0, 0.0, 4.666], [-2.085, 3.612, 4.666], [-4.17, 7.223, 4.666], [-8.341, -4.816, 5.5], [-2.085, 6.019, 5.5], [-6.256, -1.204, 5.5], [-8.341, 2.408, 5.5], [-2.085, -1.204, 5.5], [-4.17, 2.408, 5.5], [-6.256, 6.019, 5.5], [-2.146, 6.034, 8.02], [-6.287, 5.971, 8.029], [-2.074, -1.154, 8.036], [-4.132, 2.368, 8.043], [-6.24, -1.226, 8.051], [-8.319, 2.439, 8.052], [-8.293, -4.818, 8.064], [-8.354, 0.011, 8.745], [-4.253, 7.26, 8.758], [-2.049, 3.612, 8.811], [-6.182, 3.595, 8.89], [-6.222, -3.614, 8.958], [-10.411, 3.607, 8.955], [-4.169, -0.02, 8.966], [-8.531, -0.311, 11.251], [-4.408, 7.46, 11.3], [-2.121, 3.744, 11.35], [-6.262, 3.204, 11.41], [-0.049, 0.048, 11.49], [-6.02, -3.682, 11.511], [-4.273, -0.127, 11.489], [-2.456, 6.179, 12.321], [-3.496, 2.008, 12.573], [-9.121, 1.692, 12.573], [-8.2, 4.581, 12.558], [-6.477, -1.14, 12.568], [-8.37, -4.12, 12.638], [-2.207, -1.196, 12.721], [-6.01, 6.684, 12.854], [-5.159, 4.352, 13.035], [-4.099, 6.053, 14.642], [-3.076, 0.578, 14.841], [-8.162, 0.058, 14.877], [-2.449, 8.265, 14.821], [-7.578, -2.589, 14.875], [-7.233, -5.355, 14.956], [-6.233, 1.72, 14.974], [-8.518, 2.856, 14.952], [-5.2, -3.455, 14.982], [-6.641, 4.86, 14.98], [-0.662, 0.033, 15.057], [-1.513, 2.82, 15.032], [-4.259, 3.2, 15.034], [-1.703, 5.416, 15.057], [-5.516, -0.782, 15.094], [-3.037, -2.152, 15.265], [-4.791, 1.073, 17.032], [-5.774, 6.492, 17.022], [-7.129, -1.09, 17.145], [-3.362, 5.114, 17.132], [-8.209, 4.315, 17.198], [-9.69, -0.194, 17.225], [-10.123, 2.523, 17.228], [-6.442, -3.874, 17.27], [-3.763, 7.947, 17.313], [-8.665, -5.603, 17.329], [-9.0, -2.874, 17.262], [-2.802, 2.55, 17.305], [-7.537, 1.556, 17.301], [-2.366, -0.292, 17.309], [-5.761, 3.692, 17.423], [-4.684, -1.765, 17.554], [-7.241, 5.486, 19.258], [-6.202, 0.064, 19.257], [-9.164, 1.222, 19.437], [-8.126, -4.181, 19.466], [-5.466, 7.602, 19.537], [-4.448, 2.21, 19.504], [-2.867, 6.619, 19.518], [-1.845, 1.205, 19.577], [-3.264, 9.345, 19.511], [-2.259, 3.937, 19.454], [-9.579, 4.02, 19.563], [-8.547, -1.403, 19.562], [-3.77, -0.545, 19.609], [-4.806, 4.868, 19.52], [-6.097, -2.7, 19.788], [-7.138, 2.72, 19.785], [-6.806, -4.945, 21.526], [-7.873, 0.451, 21.503], [-0.809, 0.088, 21.715], [-1.829, 5.514, 21.695], [-5.41, -0.831, 21.762], [-6.459, 4.576, 21.744], [-4.407, 6.463, 21.804], [-3.378, 1.053, 21.853], [-2.733, -1.634, 21.773], [-3.787, 3.778, 21.722], [-2.226, 8.203, 21.812], [-1.179, 2.79, 21.774], [-4.779, -3.47, 21.849], [-5.833, 1.915, 21.844], [-7.726, -2.323, 22.076], [-8.791, 3.092, 22.066], [-8.246, -5.917, 23.751], [-9.246, -0.51, 23.78], [-3.864, 7.888, 23.992], [-2.853, 2.446, 23.975], [-6.449, -3.792, 24.078], [-7.457, 1.595, 24.004], [-5.902, 6.067, 24.057], [-4.852, 0.629, 24.139], [-4.299, -2.063, 24.008], [-5.304, 3.359, 23.961], [-2.196, -0.242, 24.145], [-3.244, 5.271, 24.014], [-6.794, -1.11, 24.143], [-7.871, 4.322, 24.1], [-0.83, 3.925, 24.286], [-1.816, 9.334, 24.356]]}}], "notes_on_the_results": {"notes": ["the calculated gap is 0.2 to 0.4 eV narrower than the measured one"]}, "run_times": ["structure search with the learned potential PET-MAD (226 atoms): 1,129 s on 16 vCPUs (AMD EPYC).", "r²SCAN relaxation in our DFT code (226 atoms): 427 s on 60 vCPUs (AMD EPYC).", "r²SCAN single point in our DFT code (226 atoms): 2,106 s on 60 vCPUs (Intel Xeon)."]}